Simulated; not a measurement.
{"formula": "C", "crystal": "diamond", "space_group": "Fd-3m", "property": "how much a point defect lowers the lattice thermal conductivity", "of": {"defect": "N between the atoms", "charge": -1, "unpaired_electrons": 0, "masses_amu": {"N": 14.0}, "1e20_per_cm3_as_percent_of_the_atoms": 0.056}, "series": ["Defects between the atoms in diamond, at a charge of −1, as scatterers of heat", "N between the atoms in diamond, at each charge, as a scatterer of heat", "N between the atoms in different crystals, at a charge of −1, as a scatterer of heat"], "method": {"programs": "VASP 6.6.1 for the forces, phono3py 4.13 for three-phonon scattering and the Boltzmann equation, FourPhonon 1.3 for four-phonon scattering, and our own scripts for the sum over the three lowest branches, isotope scattering (by Tamura's formula), relaxations, force constants and T-matrix", "steps": ["The defect's spin and starting structure were taken from a separate search of ours in VASP, among several structures. By that search's energies in r²SCAN, set against HSE06's band edges, this is its stable charge for Fermi levels from 4.04 to 5.3 eV above the valence-band top, in a gap of 5.3 eV.", "It was relaxed in r²SCAN in supercells of 64 and 216 sites, and from r²SCAN's structure in HSE06 and in PBEsol in 64, each at that method's own lattice constants, in a uniform background charge. Since one k-point can distort a defect in the small supercell, r²SCAN relaxed it there with 4 symmetric ones, and the force that one alone then leaves was taken out of the other two methods' relaxations. Its distances and stretching constants are given for the large supercell in r²SCAN, and for the small one in the other two.", "In each of those, force constants were calculated for the guest and its first neighbours, and for any far-moved or spin-bearing atoms and their neighbours, by moves of ±0.02 Å, with symmetry used for equivalent atoms. In r²SCAN's small supercell that was done for the nearest 16 atoms, out to about the second neighbours, and every method takes the outer ones' part from there. HSE06 and PBEsol take the change from the small supercell to the large one from r²SCAN. Further out, to about 7 Å, the change in the force constants comes from the defect's strain and the pure crystal's third-order constants.", "Each phonon's rate of scattering is the T-matrix's, which holds to all orders for one defect in an endless crystal (after Mingo and others, 2010). It's averaged over the defect's orientations, multiplied by the concentration, and added to the phonon's other rates. A rate that is given for a frequency is a weighted mean over the phonons within about 12% of it, each scaled to it as the fourth power (or within about 20% and as the square, for the pure crystal's). So near a sharp resonance it can be far from the rate at that very frequency. Mass and bonds interfere, so their separate parts don't add up to the whole. A resonance here is a frequency at which one scattering channel's phase shift rises through an odd multiple of π/2, where that channel scatters as strongly as it can. It may be sharp or very broad, and is counted only if the shift goes on by at least 0.1π before it falls back. The shifts are found with the crystal's spectrum smoothed over about 0.2% of its highest frequency, so a resonance that needs a sharper feature of that spectrum, such as a flat band's edge, isn't counted. In 200 tests on coarser grids of frequencies and wavevectors, 96% gave the same result within 3%. In the others the lowest resonance moved by up to 60%, or was found on only one grid.", "The pure crystal was relaxed in each method, at 0 K and with no thermal expansion. HSE06's was relaxed in r²SCAN with the hybrid's change in the forces and stress added, as found in a supercell of 64 atoms.", "Its harmonic force constants come from moving each atom by ±0.02 Å, in r²SCAN in a supercell of 216 atoms. HSE06's and PBEsol's are those, plus the method's own difference from r²SCAN in 64 atoms. Each supercell has one k-point, away from Γ, and a cutoff of 420 eV.", "Its third- and fourth-order constants were fitted to the forces in small, randomly shaken supercells, in r²SCAN and in PBEsol. HSE06 has no fit of its own. It takes r²SCAN's, with the third order multiplied by 1.06, the ratio of the two methods' cubic forces in one shaken supercell.", "The conductivity is the lattice's alone, with three-phonon, four-phonon and natural isotope scattering, and is a mean over directions unless one is named. Relaxation times were summed over a mesh of 29,791 wavevectors, except in the three lowest branches, which our own script summed over 6,000 distinct ones that crowd towards Γ. There the three- and four-phonon rates are interpolated, with the three-phonon ones near Γ calculated on meshes two and four times as fine. For longer waves than were calculated, both are taken to fall as the square of the frequency. What the full solution of the Boltzmann equation adds to the relaxation times' result was taken from a mesh of 9,261 wavevectors, and the tunnelling between branches was added."], "known_error": "This method missed our pass mark against measurements at 300 K. For 11 impurities that give few free carriers, r²SCAN's added thermal resistivity is typically off by a factor of 1.6, either way, where the mark was 1.5. The worst three are off by 2.5 to 3, and the conductivity itself typically by 22%. Of 21 pairs of their samples that differ clearly, 15 are in the right order. A twelfth impurity gave no result. No interstitial is in that check. It's much worse for dopants that give free carriers. For five in Si, 3C-SiC and GaN, the measured added resistivity is typically four times r²SCAN's, and can be far more, probably because the carriers' own scattering is left out. So these values aren't those of a crystal with that many free carriers. The change in the force constants is cut off beyond the nearest atoms, in every method alike. Against r²SCAN's own forces for a frozen sound wave, on ten dopants, that put the bonds' part of the scattering off by about 10% in the middle of the acoustic band, and by a typical factor of 1.5 (2.7 at worst) at the lowest frequencies tested, either way. Against published calculations of 12 defects, r²SCAN's added resistivity is within 40% for nine. For three shallow dopants it's about two to four times smaller than theirs, which we haven't explained."}, "results": {"r²SCAN": {"mean_conductivity_at_300_K_without_free_carriers_W_per_m_K": {"pure": 2250, "1e17 per cm³": 2240, "1e18 per cm³": 2160, "1e19 per cm³": 1680, "1e20 per cm³": 804, "1e21 per cm³": 343}, "defects_per_cm3_that_lower_it_by": {"a tenth": 2.8e+18, "half": 4e+19}, "with_1e20_defects_per_cm3": {"fall_at_300_K_percent": 64, "added_thermal_resistivity_at_300_K_m_K_per_kW": 0.8, "conductivity_at_300_K_with_part_of_the_scattering_W_per_m_K": {"the change of the bonds alone, as if the guest had no mass": 951}, "other_conductivities_W_per_m_K": {"at 200 K": {"pure": 4770, "with_defects": 1730}, "at 400 K": {"pure": 1540, "with_defects": 610}, "at 600 K": {"pure": 964, "with_defects": 479}, "with boundaries that limit free paths to 20 nm, at 300 K": {"pure": 77.9, "with_defects": 64.3}, "with boundaries that limit free paths to 100 nm, at 300 K": {"pure": 314, "with_defects": 183}, "with boundaries that limit free paths to 1000 nm, at 300 K": {"pure": 1220, "with_defects": 413}}, "below_which_half_of_the_heat_is_carried_by_relaxation_times_at_300_K": {"frequency_THz": {"pure": 14}, "free_path_nm": {"pure": 500}}, "mean_scattering_rates_of_phonons_at_300_K_per_ns": {"4 THz": {"by_the_defects": 0.16, "by_their_bonds_alone": 0.094, "in_the_pure_crystal": 4.3}, "6 THz": {"by_the_defects": 1.0, "by_their_bonds_alone": 0.54, "in_the_pure_crystal": 8.7}, "8 THz": {"by_the_defects": 4.7, "by_their_bonds_alone": 2.2, "in_the_pure_crystal": 13}, "12 THz": {"by_the_defects": 94, "by_their_bonds_alone": 19, "in_the_pure_crystal": 19}, "16 THz": {"by_the_defects": 110, "by_their_bonds_alone": 73, "in_the_pure_crystal": 21}, "24 THz": {"by_the_defects": 93, "by_their_bonds_alone": 84, "in_the_pure_crystal": 40}}}, "lowest_resonance": {"frequency_THz": 10}, "the_guest's_neighbours": [{"to": "1 C", "distance_Å": 1.27, "stretching_constant_eV_per_Å2": 63.2}, {"to": "2 C", "distance_Å": 1.38, "stretching_constant_eV_per_Å2": 30.2}], "principal_stiffnesses_against_moving_that_atom_alone_eV_per_Å2": {"N": [12.2, 73.5, 101]}}, "HSE06": {"mean_conductivity_at_300_K_without_free_carriers_W_per_m_K": {"pure": 2510, "1e17 per cm³": 2500, "1e18 per cm³": 2410, "1e19 per cm³": 1880, "1e20 per cm³": 917, "1e21 per cm³": 392}, "defects_per_cm3_that_lower_it_by": {"a tenth": 2.9e+18, "half": 4.2e+19}, "with_1e20_defects_per_cm3": {"fall_at_300_K_percent": 64, "added_thermal_resistivity_at_300_K_m_K_per_kW": 0.69, "conductivity_at_300_K_with_part_of_the_scattering_W_per_m_K": {"the change of the bonds alone, as if the guest had no mass": 1090}, "other_conductivities_W_per_m_K": {"at 200 K": {"pure": 5440, "with_defects": 1970}, "at 400 K": {"pure": 1700, "with_defects": 689}, "at 600 K": {"pure": 1060, "with_defects": 538}, "with boundaries that limit free paths to 20 nm, at 300 K": {"pure": 79.3, "with_defects": 66.2}, "with boundaries that limit free paths to 100 nm, at 300 K": {"pure": 323, "with_defects": 192}, "with boundaries that limit free paths to 1000 nm, at 300 K": {"pure": 1300, "with_defects": 444}}, "below_which_half_of_the_heat_is_carried_by_relaxation_times_at_300_K": {"frequency_THz": {"pure": 14}, "free_path_nm": {"pure": 580}}, "mean_scattering_rates_of_phonons_at_300_K_per_ns": {"4 THz": {"by_the_defects": 0.15, "by_their_bonds_alone": 0.084, "in_the_pure_crystal": 3.3}, "6 THz": {"by_the_defects": 0.92, "by_their_bonds_alone": 0.48, "in_the_pure_crystal": 6.9}, "8 THz": {"by_the_defects": 4.4, "by_their_bonds_alone": 2.0, "in_the_pure_crystal": 11}, "12 THz": {"by_the_defects": 84, "by_their_bonds_alone": 16, "in_the_pure_crystal": 17}, "16 THz": {"by_the_defects": 100, "by_their_bonds_alone": 70, "in_the_pure_crystal": 19}, "24 THz": {"by_the_defects": 89, "by_their_bonds_alone": 79, "in_the_pure_crystal": 38}}}, "lowest_resonance": {"frequency_THz": 10}, "the_guest's_neighbours": [{"to": "1 C", "distance_Å": 1.27, "stretching_constant_eV_per_Å2": 67.8}, {"to": "2 C", "distance_Å": 1.37, "stretching_constant_eV_per_Å2": 33.9}], "principal_stiffnesses_against_moving_that_atom_alone_eV_per_Å2": {"N": [12.0, 78.2, 105]}}, "PBEsol": {"mean_conductivity_at_300_K_without_free_carriers_W_per_m_K": {"pure": 2220, "1e17 per cm³": 2210, "1e18 per cm³": 2140, "1e19 per cm³": 1680, "1e20 per cm³": 811, "1e21 per cm³": 340}, "defects_per_cm3_that_lower_it_by": {"a tenth": 3e+18, "half": 4.3e+19}, "with_1e20_defects_per_cm3": {"fall_at_300_K_percent": 64, "added_thermal_resistivity_at_300_K_m_K_per_kW": 0.78, "conductivity_at_300_K_with_part_of_the_scattering_W_per_m_K": {"the change of the bonds alone, as if the guest had no mass": 960}, "other_conductivities_W_per_m_K": {"at 200 K": {"pure": 4770, "with_defects": 1730}, "at 400 K": {"pure": 1510, "with_defects": 616}, "at 600 K": {"pure": 934, "with_defects": 480}, "with boundaries that limit free paths to 20 nm, at 300 K": {"pure": 79.5, "with_defects": 65.9}, "with boundaries that limit free paths to 100 nm, at 300 K": {"pure": 319, "with_defects": 187}, "with boundaries that limit free paths to 1000 nm, at 300 K": {"pure": 1210, "with_defects": 418}}, "below_which_half_of_the_heat_is_carried_by_relaxation_times_at_300_K": {"frequency_THz": {"pure": 14}, "free_path_nm": {"pure": 490}}, "mean_scattering_rates_of_phonons_at_300_K_per_ns": {"4 THz": {"by_the_defects": 0.17, "by_their_bonds_alone": 0.1, "in_the_pure_crystal": 4.1}, "6 THz": {"by_the_defects": 1.1, "by_their_bonds_alone": 0.59, "in_the_pure_crystal": 8.2}, "8 THz": {"by_the_defects": 5.6, "by_their_bonds_alone": 2.7, "in_the_pure_crystal": 13}, "12 THz": {"by_the_defects": 64, "by_their_bonds_alone": 18, "in_the_pure_crystal": 19}, "16 THz": {"by_the_defects": 110, "by_their_bonds_alone": 80, "in_the_pure_crystal": 22}, "24 THz": {"by_the_defects": 89, "by_their_bonds_alone": 80, "in_the_pure_crystal": 42}}}, "lowest_resonance": {"frequency_THz": 9.8}, "the_guest's_neighbours": [{"to": "1 C", "distance_Å": 1.27, "stretching_constant_eV_per_Å2": 63.8}, {"to": "2 C", "distance_Å": 1.37, "stretching_constant_eV_per_Å2": 31.5}], "principal_stiffnesses_against_moving_that_atom_alone_eV_per_Å2": {"N": [11.1, 73.0, 97.9]}}}, "agreement": "At 300 K, 1e20 of these defects per cm³ lower the mean conductivity by 64% in r²SCAN, 64% in HSE06 and 64% in PBEsol. So the methods agree closely on the added resistivity, whose largest value is 1.15 times the smallest. The lowest resonance is at 10 THz in r²SCAN, 10 THz in HSE06 and 9.8 THz in PBEsol.", "structure": {"host": {"cell_in_Å": {"r²SCAN": {"a": 3.561}, "HSE06": {"a": 3.543}, "PBEsol": {"a": 3.555}}, "sites_in_r²SCAN": [["C", "8a", 0.125, 0.125, 0.125]], "origin_choice": 2, "starting_structure": "a measured one from the Crystallography Open Database"}, "the_guest's_place_in_r²SCAN_as_fractions_of_the_cell": [0.875, 0.691, 0.875], "nearby_atoms_in_r²SCAN_in_Å_from_the_guest_with_x_along_a_and_y_in_the_plane_of_a_and_b": [["N", 0.0, 0.0, 0.0], ["C", 0.0, 1.27, 0.0], ["C", 0.91, -0.48, -0.91], ["C", -0.91, -0.48, 0.91], ["C", 0.93, 1.77, 0.93], ["C", -0.93, 1.77, -0.93], ["C", 1.83, -1.23, -0.01], ["C", -0.01, -1.23, 1.83], ["C", 0.01, -1.23, -1.83], ["C", -1.83, -1.23, 0.01], ["C", 0.9, -2.08, 0.91], ["C", -0.91, -2.08, -0.9], ["C", 1.72, 0.63, -1.72], ["C", -1.72, 0.64, 1.72], ["C", -1.74, 0.69, -1.74], ["C", 1.74, 0.69, 1.74]]}, "notes": {"on all the methods": ["These values are for this defect alone, spread at random, with no clusters or precipitates. The higher concentrations may be far more than the crystal can dissolve.", "A charged defect comes with free carriers or with other defects that balance its charge, and their own scattering is left out, as is any heat that carriers conduct. For a shallow dopant, the free carriers can scatter more than the dopant does.", "Spin–orbit coupling is left out.", "In r²SCAN, the added resistivity at 1e20 per cm³ changes by 0.69% without the finest mesh of wavevectors, by relaxation times, and by 4.8% if the second neighbours' own force constants come from the strain alone.", "In the small supercell, one k-point leaves a force of up to 0.16 eV/Å in r²SCAN on the structure that was relaxed with several. So the defect feels its periodic images strongly there, and the other methods' differences from r²SCAN are less sure.", "The pure crystal's own force constants and scattering rates were calculated once beforehand, in 65 core-hours, which the runs below leave out.", "VASP prints its BRMIX warning once in a charged cell's first, rough run, since that starts from neutral atoms' density. That one is harmless."]}, "run_times": ["r²SCAN relaxation in VASP (65 atoms): 117 s on 32 vCPUs (Intel Xeon).", "r²SCAN relaxation in VASP, 2 runs (65 to 217 atoms): 31 to 519 s each on 16 vCPUs (AMD EPYC, Intel Xeon).", "r²SCAN force constants in VASP, 3 runs (65 to 217 atoms): 649 to 1,408 s each on 16 vCPUs (AMD EPYC, Intel Xeon).", "the change in the force constants, and the supercell's stability, 8 runs: 1 to 2 s each on 4 vCPUs (AMD EPYC, Intel Xeon).", "the change in the force constants, matched between the supercells, 3 runs: 2 s each on 4 vCPUs (AMD EPYC).", "the T-matrix, and the Boltzmann equation in phono3py, 3 runs: 237 to 247 s each on 16 vCPUs (AMD EPYC).", "the scattering's phase shifts, for any resonances, 3 runs: 86 to 95 s each on 16 vCPUs (AMD EPYC, Intel Xeon).", "HSE06 relaxation in VASP (65 atoms): 157 s on 16 vCPUs (AMD EPYC).", "HSE06 force constants in VASP (65 atoms): 1,105 s on 16 vCPUs (AMD EPYC).", "PBEsol relaxation in VASP (65 atoms): 43 s on 16 vCPUs (AMD EPYC).", "PBEsol force constants in VASP (65 atoms): 103 s on 16 vCPUs (Intel Xeon)."]}